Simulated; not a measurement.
{"formula": "LiTl2CuS2", "space_group": "Ibam", "property": "refractive index and optical absorption", "method": {"name": "r²SCAN+rVV10 by independent particles, moved to HSE06's gap, without excitons, local fields, phonons or spin–orbit coupling", "program": "dft", "known_error": "In our tests on 54 crystals with direct gaps over 1.2 eV, it missed the refractive index measured below the gap by 3% on average, while Abbe numbers were about a quarter too high, and absorption near the edge was often only half the measured."}, "notes": ["Local fields would lower the index and the absorption most for light polarised perpendicular to its layers. In our tests on four layered semiconductors, that index less the one within the layers was 0.2 to 0.6 too high, so a large birefringence may be half the real one, and a small one many times too small or of the wrong sign. If p, d or f levels of Tl form a band edge, spin–orbit coupling mixes them, which can brighten a weak or forbidden transition, though not one that parity forbids, and can shrink the spread between polarisations.", "The onsets share the error of HSE06's gap. In our tests on 80 compounds of Cu or Ag, HSE06 missed the measured gap by 0.35 eV on average, and was usually too narrow.", "Coordinates of k are in the reciprocal axes of the conventional cell.", "The remaining notes are on the crystal's structure and ground state.", "r²SCAN+rVV10 puts Cu's and Ag's filled d levels too high, so such a compound's gap is typically 0.6 to 1.1 eV too narrow, and can close.", "With spin–orbit coupling a gap in r²SCAN+rVV10 is usually too narrow, so it needn't be nearer the real one than the gap without."], "caution": "Some of these results are doubtful; see the notes after them.", "values": {"refractive_index_at_long_wavelengths": 3.1, "electronic_permittivity": 9.6, "refractive_index_at_589_nm": 3.96, "refractive_index_at_589_nm_by_polarisation": {"along a": 3.95, "along b": 3.71, "along c": 4.19}, "birefringence_at_long_wavelengths": 0.152, "birefringence_at_589_nm": 0.486, "abbe_number": null, "onset_of_direct_absorption_at_1_per_μm_eV": 1.57, "onset_above_band_gap_eV": 0.61, "onset_of_direct_absorption_at_10_per_μm_eV": 2.14, "direct_absorption_at_589_nm_per_μm": 8.7, "efficiency_of_an_ideal_solar_cell_0.5_μm_thick_by_direct_absorption_percent": 16.3}, "structure": {"cell": {"a": 5.528, "b": 16.52, "c": 5.466}, "sites": [["Li", "4a", 0, 0, 0.25], ["Tl", "8j", 0.2461, 0.3291, 0], ["Cu", "4b", 0.5, 0, 0.25], ["S", "8j", 0.2474, 0.5849, 0]], "relaxed_in": "r²SCAN+rVV10", "starting_structure": "a calculated one from the Alexandria database"}, "ground_state": {"method": "r²SCAN+rVV10", "program": "dft", "energy_above_hull_meV_per_atom": 21, "magnetic_order": "none"}, "notes_on_the_results": {"notes": ["Every transition is moved up by 0.42 eV, which makes the least direct gap 1.39 eV, as in HSE06. The band gap in HSE06 is 0.97 eV, and without phonons nothing is absorbed between the two.", "The transition across r²SCAN+rVV10's least direct gap, at the zone-boundary point k = (0, 1, 0), is forbidden or nearly so: its Kane energy 2|p|²/m is under 0.01 eV. The first transition at that point whose mean Kane energy is 1 eV or more lies 1.67 eV higher.", "Some polarisation reaches 1 per μm at 1.54 eV, and at 1.65 eV all of them do, a spread of 0.11 eV. By axis, it is first reached at 1.54 eV along a, 1.54 eV along b and 1.65 eV along c.", "Up to 8 eV, the mean ε₂, smoothed by 0.1 eV, has peaks of 11 at 2.8 eV and 11 at 4.8 eV.", "Light of 589 nm lies above the direct gap, so the index there is the real part of a complex one, which we haven't tested and which can change fast with the wavelength. The mean index rises by 0.0503 from 656 to 486 nm, for an Abbe number of 59.0, which doesn't count, since the crystal absorbs at or near those wavelengths.", "Sunlight (AM1.5G) offers 50.2 mA/cm² above the band gap of 0.97 eV, of which a film 500 nm thick on a mirror, with no reflection at its front, absorbs 26.8 by direct transitions. With only the radiative loss of a perfect absorber with that gap, a film's efficiency would be 16.3%. With so indirect a gap a real film also absorbs with a phonon's help, as silicon does, and could be far more efficient.", "Spin–orbit coupling, which is left out, narrows the least direct gap by 0.09 eV, and may move the onsets by as much."]}, "run_times": {"this_property": ["HSE06 single point with band energies (12 atoms, 64 k-points, bands at 6 k-points): 34 s on 16 vCPUs (Intel Xeon).", "HSE06 single point (12 atoms, 64 k-points): 45 s on 16 vCPUs (Intel Xeon).", "r²SCAN+rVV10 single point with independent-particle optics (12 atoms, 147 k-points, 108 bands, k·p interpolation between the k-points): 94 s on 4 vCPUs (Intel Xeon).", "r²SCAN+rVV10 single point with independent-particle optics (12 atoms, 147 k-points, 1 k-point for the optics, 18 empty bands): 50 s on 4 vCPUs (Intel Xeon).", "Together these used 31 vCPU-minutes."]}}